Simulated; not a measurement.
{"formula": "Ti5Mn7", "space_group": "P-3m1", "property": "relaxed structure and formation energy", "method": {"name": "r²SCAN", "program": "dft", "known_error": "On magnetic metals in our tests, it missed measured formation enthalpies by 0.08 eV per atom and volumes by 2% on average. Its competing phases and elements may have used any of our builds. Put on one zero, their energies agreed within 0.13 meV per atom in nine of ten, but about one magnetic run in fifty ended in another state."}, "notes": ["A learned potential took the relaxation's first steps, and DFT finished it. No distortion of lower symmetry was looked for, except any that an order of spins or orbitals brings, so the crystal may be unstable against one.", "In our tests the cohesive energies of 22 transition metals missed by 0.4 eV per atom on average, and a compound carries its elements' errors in proportion.", "The states at the Fermi level are averaged over about 0.1 eV.", "A label such as Ti1 counts that element's sites, in the structure's order.", "The formation energy is relative to ω-Ti (lower in r²SCAN than its usual form) and antiferromagnetic δ-Mn (lower in r²SCAN than its usual form).", "Our list of phases has no other structure of this formula, so none was compared.", "The relaxed crystal is itself among the listed phases, one from the Materials Project.", "r²SCAN can give a metal moments that are too large, or that the real one lacks, and can choose the wrong order."], "values": {"formation_energy_eV_per_atom": -0.096, "energy_above_hull_meV_per_atom": 33, "cohesive_energy_eV_per_atom": 3.93, "band_gap_eV": 0.0, "states_at_fermi_level_per_eV_per_atom": 0.65, "unenhanced_sommerfeld_coefficient_mJ_per_K2_per_mol_of_atoms": 1.54, "density_g_per_cm3": 6.02, "volume_Å3_per_atom": 14.34, "magnetic_order": "ferrimagnetic", "kind_of_order_is_decided_in_this_method": true, "net_moment_μB_per_formula_unit": 7.57, "dimensions_of_bonding": 3, "is_polar": false, "nearest_neighbours_Å": {"Mn–Mn": 2.39, "Ti–Mn": 2.5}, "neighbours": {"Ti1": "6 Mn at 2.50 Å and 6 Ti at 2.98 Å [icosahedron]", "Ti2": "9 Mn (3 at 2.87 and 6 at 2.95 Å) and 7 Ti (1 at 2.88, 3 at 2.98 and 3 at 3.10 Å)", "Ti3": "12 Mn (3 at 2.72, 6 at 2.89 and 3 at 2.97 Å) and 4 Ti (1 at 2.88 and 3 at 3.08 Å)", "Mn1": "6 Mn at 2.39 Å and 6 Ti at 2.97 Å [icosahedron]", "Mn2": "5 Mn (1 at 2.39, 2 at 2.46 and 2 at 2.62 Å) and 7 Ti at 2.50 to 2.95 Å [icosahedron]"}, "lowest_mixture_of_other_formulas": [{"formula": "TiMn2", "space_group": "P6_3/mmc", "share_of_atoms": 0.5, "formation_energy_eV_per_atom": -0.134, "structure_is_from": "the Materials Project"}, {"formula": "TiMn", "space_group": "Pm-3m", "share_of_atoms": 0.5, "formation_energy_eV_per_atom": -0.124, "structure_is_by_analogy": true}], "energy_above_that_mixture_meV_per_atom": 33}, "structure": {"cell": {"a": 5.081, "c": 7.693}, "sites": [["Ti", "1a", 0, 0, 0], ["Ti", "2d", "1/3", "2/3", 0.0647], ["Ti", "2d", "1/3", "2/3", 0.4388], ["Mn", "1b", 0, 0, 0.5], ["Mn", "6i", 0.1721, 0.8279, 0.7408]], "relaxed_in": "r²SCAN", "before_relaxation": {"source": "a calculated one from the Materials Project", "space_group": "P-3m1", "cell": {"a": 5.123, "c": 7.744}, "sites": [["Ti", "1a", 0, 0, 0], ["Ti", "2d", "1/3", "2/3", 0.066], ["Ti", "2d", "1/3", "2/3", 0.4393], ["Mn", "1b", 0, 0, 0.5], ["Mn", "6i", 0.172, 0.828, 0.7414]]}}, "notes_on_the_results": {"notes": ["The hull is built from a list of measured and predicted phases of these elements, in the same method. Most of those were relaxed by a learned potential and then loosely by DFT, which in a few left the potential's cell as it was. Where a further search of such a phase's structure and magnetic order ended lower and lowers the hull, that result counts."]}, "run_times": {"relaxation_and_ground_state": ["The learned potential PET-OMat, first guess at the structure, which DFT may not use (12 atoms): 7 s on 4 vCPUs (AMD EPYC).", "r²SCAN single point, 29 runs (spin-polarised): from 27 s to 24 min (both of those: 12 atoms, 288 k-points, light settings) on 4 vCPUs, summing to 2.1 h.", "r²SCAN single point, 4 runs (spin-polarised, light settings): from 40 s to 2.2 min (both of those: 12 atoms, 288 k-points) on one H100 GPU, summing to 4.5 min.", "r²SCAN single point, 5 runs (spin-polarised, light settings): from 60 s to 4.3 min (both of those: 12 atoms, 288 k-points) on 16 vCPUs, summing to 13 min.", "r²SCAN relaxation, 7 runs (12 atoms, 288 k-points): from 10 s (2 steps) to 4.2 min (spin-polarised, 10 steps) on 4 vCPUs, summing to 14 min.", "r²SCAN relaxation, 4 runs (spin-polarised): from 18 s (12 atoms, 240 k-points, 6 steps) to 70 s (12 atoms, 288 k-points, 8 steps) on 16 vCPUs, summing to 2.4 min.", "r²SCAN relaxation (12 atoms, 256 k-points, spin-polarised, 2 steps): 4 s on one H100 GPU.", "r²SCAN single point, 27 runs: from 19 s (12 atoms, 288 k-points, spin-polarised, light settings) to 3.6 min (12 atoms, 700 k-points, spin-polarised) on 4 vCPUs, summing to 35 min.", "r²SCAN single point (12 atoms, 700 k-points, spin-polarised): 5 s on one H100 GPU.", "r²SCAN single point, with its SCF unconverged, 9 runs (spin-polarised, light settings): from 2.8 min to 19 min (both of those: 12 atoms, 288 k-points) on 4 vCPUs, summing to 82 min.", "r²SCAN single point with band energies (12 atoms, 700 k-points, bands at 192 k-points, spin-polarised): 84 s on 4 vCPUs (Intel Xeon 6975P-C).", "Together these used 21 vCPU-hours and 4.6 min of an H100."]}}